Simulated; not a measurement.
{"formula": "Y3Mn2N6", "space_group": "I4/mmm", "property": "altermagnetism and spin splitting", "method": {"name": "r²SCAN", "program": "dft", "known_error": "Its classing of a given order agreed with a second analysis for all 137 antiferromagnets in our tests, so it is as sure as the calculated order and structure."}, "notes": ["The remaining notes are on the crystal's structure and ground state.", "r²SCAN can give a metal moments that are too large, or that the real one lacks, and can choose the wrong order."], "structure": {"cell": {"a": 3.737, "c": 18.9}, "sites": [["Y", "2a", 0, 0, 0], ["Y", "4e", 0, 0, 0.1788], ["Mn", "4e", 0, 0, 0.3951], ["N", "4e", 0, 0, 0.3009], ["N", "8g", 0, 0.5, 0.0845]], "relaxed_in": "r²SCAN", "starting_structure": "a calculated one from the Alexandria database"}, "values": {"is_altermagnet": false, "largest_spin_moment_within_a_sphere_μB": 2.09}, "ground_state": {"method": "r²SCAN", "program": "dft", "energy_above_hull_meV_per_atom": 104, "magnetic_order": "antiferromagnetic"}, "notes_on_the_results": {"notes": ["In the calculated order, spins are parallel out to 3.74 Å, and opposed in all of the Mn–Mn pairs at 3.97 Å and in none at 5.29 Å. The real crystal's pattern can be another.", "It isn't an altermagnet, since an inversion takes one spin's atoms to the other's, which makes the two spins' bands the same at every k-point. None of the orders that were searched is one."]}}